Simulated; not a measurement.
{"formula": "C13H14Cl2N4OZn", "space_group": "P2/c", "property": "band gap", "method": {"name": "HSE06, without phonons or spin–orbit coupling, but for the values that name the coupling", "program": "dft", "known_error": "In our tests on crystals other than halides to which it gave 4 to 6 eV, HSE06 missed 14 measured band gaps by 0.4 eV on average, nearly always too narrow, and 28 edges of absorption by as much, either way."}, "notes": ["Coordinates of k are in the reciprocal axes of the conventional cell."], "values": {"band_gap_eV": 4.61, "gap_type": "indirect, but nearly direct", "valence_top_at": "zone-boundary point k = (0, 0, 0.5)", "conduction_bottom_at": "Γ", "least_direct_gap_eV": 4.62, "least_direct_gap_at": "Γ", "band_gap_with_spin_orbit_eV": 4.61}, "structure": {"cell": {"a": 12.149, "b": 4.562, "c": 15.003, "beta": 122.18}, "sites": [["Zn", "2e", 0, 0.0278, 0.25], ["C", "2f", 0.5, 0.3362, 0.25], ["C", "4g", 0.1724, 0.367, 0.4446], ["C", "4g", 0.242, 0.3596, 0.3283], ["C", "4g", 0.2688, 0.4346, 0.0104], ["C", "4g", 0.2724, 0.3248, 0.1067], ["C", "4g", 0.3402, 0.4423, 0.8889], ["C", "4g", 0.3528, 0.3362, 0.9807], ["O", "2f", 0.5, 0.6099, 0.25], ["N", "4g", 0.1585, 0.2689, 0.3551], ["N", "4g", 0.3916, 0.18, 0.1835], ["H", "4g", 0.1027, 0.2855, 0.4629], ["H", "4g", 0.1923, 0.1703, 0.0823], ["H", "4g", 0.2268, 0.2686, 0.2561], ["H", "4g", 0.2532, 0.4913, 0.6433], ["H", "4g", 0.4039, 0.3702, 0.8631], ["H", "4g", 0.3978, -0.0423, 0.1868], ["H", "4g", 0.4279, 0.1778, 0.0295], ["Cl", "4g", 0.0599, 0.1756, 0.6463]], "relaxed_in": "r²SCAN+rVV10", "starting_structure": "a measured one from the Crystallography Open Database"}, "ground_state": {"method": "r²SCAN+rVV10", "program": "dft", "energy_above_hull_meV_per_atom": 174, "band_gap_eV": 3.64, "magnetic_order": "none"}, "notes_on_the_results": {"notes": ["At their nearest, the two edges' k-points lie 0.25 Å⁻¹ apart.", "Spin–orbit coupling doesn't change the gap in r²SCAN on this structure, and so is taken not to change HSE06's.", "The remaining notes are on the crystal's structure and ground state.", "Its volume ends 5% smaller than in the measured structure from which it began. The calculation leaves out thermal and zero-point expansion."]}, "run_times": {"this_property": ["HSE06 single point with band energies (70 atoms, 12 k-points, bands at 8 k-points): 36 s on 32 vCPUs (AMD EPYC).", "r²SCAN single point, 2 runs (70 atoms): 10 s (16 k-points) and 13 s (60 k-points) on 16 vCPUs (AMD EPYC).", "r²SCAN single point with band energies, 2 runs (70 atoms, 16 k-points): 14 s (bands at 20 k-points) and 29 s (bands at 44 k-points) on 16 vCPUs (AMD EPYC).", "r²SCAN+SOC single point with band energies (70 atoms, 16 k-points, with a search for the band edges over many further k-points): 24 s on 16 vCPUs (AMD EPYC).", "Together these used 43 vCPU-minutes.", "Of these, the runs added for a study of the band edges with spin–orbit coupling (methods run: r²SCAN, r²SCAN+SOC) used 24 vCPU-minutes.", "A calculation may also rest on runs that weren't added for it."]}}